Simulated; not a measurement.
{"defect": "a dangling bond on Si, backed by two N and one O", "passivant": "As in place of the Si", "place": "4.1 Å into the amorphous Si₄O₅N₂ from interface 1, Si(001) under Si₄O₅N₂", "stack": "Si₄O₅N₂ on Si(001)", "series": ["one dangling bond's passivants (at H148, a dangling bond on Si, backed by two N and one O) in a stack of Si₄O₅N₂ on Si(001), by the passivant", "As in place of the Si on the dangling bonds in a stack of Si₄O₅N₂ on Si(001)"], "model": "The clean cell has 236 atoms and is 11.5 × 11.5 Å in the plane. It repeats 18 Å of Si and 11 Å of amorphous Si₄O₅N₂, with no vacuum. In the plane the Si has r²SCAN's lattice constant (a = 5.444 Å). The film is one small, fully bonded network of about 2.4 g/cm³, which stands in for the glass. The channel's atoms with one, two and three bonds to O or N number 4, 4 and 1 at interface 1, and 4, 5 and 3 at interface 2. The cell is one of 48 networks that were annealed by switching bonds under a model of springs, with six H atoms on chosen sorts of site. The learned potential PET-MAD relaxed the lowest, and r²SCAN chose among eight for a low energy, a clean gap, a small field in the channel and a usual density. The cell was aged until 47 anneals and pushes with PET-MAD proposed nothing that r²SCAN put 0.01 eV lower. r²SCAN then relaxed its atoms and its period. A real interface has many local structures, and this is only one.", "method": "Plane-wave PAW DFT in our DFT code, with waves that fade out about a cutoff of 510 eV and end at 561, the one k-point (¼, ¼, ¼) and 0.01 eV of Gaussian smearing. The meta-GGA r²SCAN and the screened hybrid HSE06 each relaxed all the atoms, at a fixed lattice. The learned potential PET-MAD, which knows no charge, relaxed 10 starts of the bare defect and 14 with the passivant, and proposed their forms. Rough neutral single points, and then the relaxed states' orbitals, suggested which charges could be stable with the Fermi level between about -1.6 and 2.7 eV on HSE06's scale below. No charge past ±4 was tried, nor past ±2 in a cell that differs from the clean one only by an O atom or an added H. r²SCAN relaxed the likeliest forms, and any that were built by rule, with the charge +1, 0 or −1 when bare and 0, −1, −2 or −3 with the passivant. HSE06 relaxed the lowest of them, and further starts. Each charge's lowest state was then solved again with a free spin and a search for lower electronic states. A charge counts only if it stays at the defect, and its periodic images are removed by this study's own solution of Komsa and Pasquarello's model for layered dielectrics. The single points are only of the charges that HSE06 holds. So small a cell can't show a shallow level. A layer's band edges are calculated apart, in the same functional on a k-mesh, and lined up by the potential at its inner atoms. They are the bulk material's, and lack a thin layer's confinement, though a monolayer's are those of the lone sheet. A crystal's have r²SCAN's shift from spin–orbit coupling, which nothing else has, and a glass's lie in the tails of its bands. No energy has vibrations or temperature.", "known_errors": "Against 10 measured activation energies of H₂'s reaction with dangling bonds and of the H's loss, with zero-point terms, HSE06 was 0.35 eV off on average (16% of their size). That missed our marks, but beat predicting no change between like cases. The others' mean misses were: HISS 0.36 eV (17%), r²SCAN 0.39 eV (18%). At the Si and Ge of a channel, its barriers counted from H₂ in the gas were on average 0.33 eV too low (21%), and its energies to free an H atom 0.48 eV too high (18%). Some of the measured barriers count from H₂ dissolved in the oxide, which could move that first error by 0.1 eV (6%) either way. Those are all in Si, SiGe, SiC or SiO₂, and no other material's, passivant's or step's energy was checked. r²SCAN's anharmonic X–H stretches were on average 2.6% from 12 measured ones, some of them on free surfaces. That failed our check, as it did no better between like cases than predicting no change. Against 10 measured levels of dangling bonds at Si and SiC under SiO₂, HSE06 was 0.58 eV off on average (28% of the gap). That failed our check, as it did no better between like cases than predicting no change. On Si its +1/0 levels were on average 0.31 eV too low (28%), and its 0/−1 levels 0.13 eV too high (12%). On SiC those of a C adatom over a second-layer C, which may not be the measured centre, were 2.01 eV too high (62%). Against 46 measured levels of main-group defects in bulk crystals, placed in the middle of such stacks' channels, HSE06 gave a value for 43, and was 0.13 eV off on average (7% of the gap). That missed our marks, but beat predicting no change between like cases. Against 24 measured levels of transition metals placed likewise, HSE06 was 0.18 eV off on average (13% of the gap). That passed our check. Against 9 measured levels in insulators, which are less surely assigned, HSE06 gave a value for 7, and was 0.54 eV off on average (8% of the insulator's calculated gap), mostly too low. That missed our marks, but beat predicting no change between like cases. Against 36 measured valence offsets at insulators, HSE06 was 0.73 eV off on average (36% of their size), mostly too low. That missed our marks, but beat predicting no change between like cases. HSE06's isotropic hyperfine couplings were a median of 22% from 9 measured ones. That missed our marks, but beat predicting no change between like cases. A 4×4 k-mesh moved r²SCAN's formation energies of seven defects by up to 0.03 eV (about 1%) in a stack on Si that is 12 Å wide, and a Si vacancy's by 0.18 eV (about 5%) in one of 11 Å. The search for forms had one round unless the method says two, and it can miss a lower one, above all in a glass. After one round, a harder search put some charge over 0.1 eV lower in r²SCAN in 18 of 70 random defects, by 0.55 eV on average (19% of those formation energies) and up to 1.3. After two, a third round did so in 8 of 50 others, by 0.47 eV on average (23% of those formation energies) and up to 1.0. A state with fewer than two unpaired electrons had our DFT code's light search for lower electronic states, and its standard one lowered none of 180 such states. In 139 defects, VASP's r²SCAN levels on the same structures differed by 0.02 eV on average (0.8% of the first layer's HSE06 gap). In 73 cases drawn at random, a wider search from another seed found a passivated form over 0.1 eV lower in r²SCAN for 21, by up to 3.44 eV (74% of its binding energy). In 69 cases, VASP's r²SCAN binding energy on the same structures differed by 0.03 eV on average (0.5%).", "notes": ["At a level outside the gap of Si, one of the two charges would in time give its carrier to those bands. It stays at the defect here, since this thin cell's gap is wider or its own atoms hold it.", "Bare: The defect may have further levels in its own layer's wider gap, since a charge whose orbital lies in the bands of Si can't be kept on it here.", "With the passivant: The defect may have further levels in its own layer's wider gap, since a charge whose orbital lies in the bands of Si can't be kept on it here."], "conventions": "Edges, levels and orbitals count from each functional's own valence edge of Si, where that layer comes nearest to the bare defect. A built-in field makes that edge vary with depth, which moves any energy that changes the charge. A binding energy is what it takes to remove the passivant, and a reaction energy is negative where passivation gives energy off. A solid element has its r²SCAN structure, with rVV10 for As, a dense k-mesh, and no spin unless it's Cr, Mn, Fe, Co or Ni. An energy at an edge or at mid-gap has the Fermi level there in Si, and each defect in its lowest held charge. Atoms keep their numbers in the clean stack, added ones follow those, and z runs across the layers. Each near atom is at its periodic image nearest the defect, so a bond may cross the cell's edge. An IAO charge is an atom's charge in our DFT code's intrinsic atomic orbitals.", "band_edges_eV": {"HSE06": {"Si": {"valence": 0.0, "conduction": 1.13}, "amorphous Si₄O₅N₂": {"valence": -2.36, "conduction": 3.64}}, "HISS": {"Si": {"valence": 0.0, "conduction": 1.41}, "amorphous Si₄O₅N₂": {"valence": -2.69, "conduction": 4.17}}, "TASK": {"Si": {"valence": 0.0, "conduction": 1.0}, "amorphous Si₄O₅N₂": {"valence": -2.26, "conduction": 4.36}}, "r²SCAN": {"Si": {"valence": 0.0, "conduction": 0.76}, "amorphous Si₄O₅N₂": {"valence": -1.97, "conduction": 3.07}}, "G₀W₀ from HSE06, in the bulk crystal, on HSE06's scale, with no like correction to the defect's levels": {"known_error": "G₀W₀'s edges aren't shown to be better than the hybrids'. It has no vertex terms or vibrations, its gap of Si is 1.41 eV, or 26% over the 1.12 measured at room temperature, and a start from r²SCAN made seven crystals' gaps 6 to 15% narrower.", "Si": {"valence": -0.55, "conduction": 0.86}}}, "reaction_energy_at_mid-gap_eV": {"exchanging atoms with grey As and Si": {"HSE06": 2.42, "HISS": 2.63, "r²SCAN": 2.56}}, "effect on the gap of Si": {"bare, it is neutral across the gap; with the passivant, it is neutral across the gap": ["HSE06", "r²SCAN"], "bare, it is neutral across the gap; with the passivant, it has a deep level in the gap": ["TASK"], "bare, it has a deep level in the gap; with the passivant, it has a deep level in the gap": ["HISS"]}, "lowest_held_charges_as_the_Fermi_level_rises_through_that_gap": {"bare": {"HSE06": ["0"], "HISS": ["+1", "0"], "TASK": ["0"], "r²SCAN": ["0"]}, "passivated": {"HSE06": ["0"], "HISS": ["0", "−1"], "TASK": ["0", "−1"], "r²SCAN": ["0"]}}, "charge_transition_levels_eV": {"bare": {"+1/0": {"HSE06": -0.12, "HISS": 0.05, "TASK": -0.55, "r²SCAN": -0.46}, "0/−1": {"HSE06": 1.31, "HISS": 1.68, "TASK": 1.19, "r²SCAN": 1.07}}, "passivated": {"0/−1": {"HSE06": 1.23, "HISS": 1.3, "TASK": 0.98, "r²SCAN": 0.81}}}, "agreement_of_the_functionals": {"all_give_the_reaction_with_the_elements_one_sign": true}, "bare_at_mid-gap_in_HSE06": [{"charge": "0", "net_spin_moment_mu_B": 1, "atoms": [{"atom": "Si147", "bonds_angstrom": {"O186": 1.632, "N140": 1.735, "N132": 1.782}, "bond_angles_degrees": [88.8, 110.2, 124.1], "iao_charge": 1.22, "iao_charge_in_the_clean_stack": 1.41}], "largest_move_of_a_host_atom_angstrom": {"within 5 Å": 1.08, "beyond": 0.09}, "hirshfeld_spins": {"Si147": 0.67}, "hyperfine_couplings_MHz": [{"atom": "Si147", "isotope": "Si-29", "isotropic": -1045.5, "principal_values": [-1158.6, -990.1, -987.8]}, {"atom": "O186", "isotope": "O-17", "isotropic": -111.1, "principal_values": [-132.0, -101.5, -99.6]}, {"atom": "N132", "isotope": "N-14", "isotropic": 31.8, "principal_values": [27.7, 28.0, 39.7]}, {"atom": "Si183", "isotope": "Si-29", "isotropic": -28.6, "principal_values": [-32.6, -26.6, -26.6]}], "localised_orbitals": [{"eV": -0.97, "spin": "up", "filling": 1.0, "share_on_the_near_atoms": 0.84, "largest_shares": {"Si147": 0.5, "N132": 0.1, "N140": 0.08, "O186": 0.08}}, {"eV": 2.08, "spin": "down", "filling": 0.0, "share_on_the_near_atoms": 0.43, "largest_shares": {"Si147": 0.26}}], "included_correction_for_periodic_images_eV": 0.0}], "passivated_in_HSE06": [{"charge": "0", "net_spin_moment_mu_B": 0, "atoms": [{"atom": "As237", "bonds_angstrom": {"O186": 1.799, "N140": 1.844, "N132": 2.043}, "bond_angles_degrees": [78.4, 103.4, 120.5], "iao_charge": 1.12}], "new_bonds_angstrom": {"N132–As237": 2.04, "N140–As237": 1.84, "O186–As237": 1.8}, "largest_move_of_a_host_atom_angstrom": {"within 5 Å": 0.12, "beyond": 0.05}, "included_correction_for_periodic_images_eV": 0.0, "near_atoms_angstrom": {"As237": [0.0, 0.0, 0.0], "O186": [0.37, 0.68, 1.62], "N140": [1.66, -0.15, -0.79], "N132": [-0.21, 1.23, -1.62], "Si163": [0.85, 0.05, -2.34], "N139": [-0.13, -1.4, -2.45], "O209": [-1.16, -1.37, 2.26], "Si183": [-0.07, -0.3, 2.87], "Si180": [-1.78, 1.73, -2.1], "N134": [-2.65, 0.17, -2.14], "Si167": [3.34, -0.13, -0.85], "Si118": [-1.84, -1.36, -2.74], "O198": [1.21, -1.12, 3.4], "O215": [1.72, -3.15, -1.26], "Si160": [0.74, -2.91, -2.52], "Si155": [-2.66, -1.99, 2.07], "O191": [-2.37, 2.98, -1.14]}}, {"charge": "−1", "net_spin_moment_mu_B": 1, "atoms": [{"atom": "As237", "bonds_angstrom": {"N140": 1.827, "O186": 1.835}, "bond_angles_degrees": [100.9], "iao_charge": 0.73}], "new_bonds_angstrom": {"N140–As237": 1.83, "O186–As237": 1.84}, "largest_move_of_a_host_atom_angstrom": {"within 5 Å": 0.87, "beyond": 0.62}, "hirshfeld_spins": {"As237": 0.7}, "hyperfine_couplings_MHz": [{"atom": "As237", "isotope": "As-75", "isotropic": -18.0, "principal_values": [-312.1, -291.3, 549.4]}, {"atom": "Si163", "isotope": "Si-29", "isotropic": -42.5, "principal_values": [-47.6, -40.1, -39.7]}, {"atom": "Si167", "isotope": "Si-29", "isotropic": -37.0, "principal_values": [-41.2, -35.1, -34.7]}, {"atom": "O186", "isotope": "O-17", "isotropic": -9.4, "principal_values": [-37.1, 4.0, 5.1]}], "localised_orbitals": [{"eV": 0.22, "spin": "up", "filling": 1.0, "share_on_the_near_atoms": 0.95, "largest_shares": {"As237": 0.61, "O186": 0.1}}], "included_correction_for_periodic_images_eV": 0.1}], "higher_forms_with_the_passivant": {"charge 0": {"r²SCAN": [{"eV_higher": 0.75, "net_spin_moment_mu_B": 0, "new_bonds_angstrom": {"N140–As237": 1.78, "O186–As237": 1.78}}]}}, "charges_tried_and_not_held_with_the_passivant": {"HSE06": {"−2": "an electron lay in the stack's own empty states, wholly or in part", "−3": "an electron lay in the stack's own empty states, wholly or in part"}, "r²SCAN": {"−2": "an electron lay in the stack's own empty states, wholly or in part", "−3": "an electron lay in the stack's own empty states, wholly or in part"}}, "run_times": ["r²SCAN relaxation in our DFT code, 8 runs (235 to 236 atoms): 60 to 185 s each on 16 vCPUs (AMD EPYC).", "search of the defect's forms with the learned potential PET-MAD, 2 runs (235 atoms): 188 to 269 s each on 16 vCPUs (AMD EPYC, Intel Xeon).", "r²SCAN single point with a search for lower states in our DFT code, 4 runs (235 to 236 atoms): 84 to 131 s each on 16 vCPUs (AMD EPYC).", "r²SCAN rough single points on the proposed forms in our DFT code, 3 runs (235 atoms): 20 to 133 s each on 16 vCPUs (AMD EPYC, Intel Xeon).", "HSE06 relaxation in our DFT code (236 atoms): 245 s on 16 vCPUs (AMD EPYC).", "HSE06 single point with a search for lower states in our DFT code, 4 runs (235 to 236 atoms): 29 to 38 s each on one H200.", "HSE06 relaxation in our DFT code, 3 runs (235 atoms): 14 to 23 s each on one H200.", "HISS single point with a search for lower states in our DFT code, 4 runs (235 to 236 atoms): 46 to 55 s each on one H200.", "TASK single point with a search for lower states in our DFT code, 4 runs (235 to 236 atoms): 90 to 179 s each on 16 vCPUs (AMD EPYC).", "r²SCAN relaxation in our DFT code, 9 runs (235 to 236 atoms): 11 to 19 s each on one H100.", "r²SCAN single point with a search for lower states in our DFT code, 3 runs (235 atoms): 12 to 29 s each on one H100.", "HSE06 relaxation in our DFT code, 4 runs (235 atoms): 15 to 42 s each on one H100.", "HSE06 single point with a search for lower states in our DFT code, 3 runs (235 atoms): 31 to 34 s each on one H100.", "HISS single point with a search for lower states in our DFT code, 2 runs (235 atoms): 45 to 52 s each on one H100.", "TASK single point with a search for lower states in our DFT code, 2 runs (235 atoms): 11 to 20 s each on one H100."]}